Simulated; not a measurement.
{"fragment": "HCOOH", "formula": "CH2O2", "face": "Co(0001)", "about": "Part of a network of reactions for the thermal atomic layer deposition of Co on itself. The slab was cut from the crystal at rev-vdW-DF2's lattice (a = 2.478, c = 4.003 Å), and is 6.0 Å thick, with its lowest 50% of atoms held. It's a magnet in rev-vdW-DF2, with up to 1.7 μB on an atom, and the learned potentials that proposed its structures take no spin. In rev-vdW-DF2's tests of this slab with Cl, CO and an adatom, a finer k-mesh than the energies' moved an energy of adsorption by up to 0.02 eV (1.2%), a wider cell (where the site was the same) by 0.01 eV (0.7%), and more held layers by 0.02 eV (0.9%), where the percentages are of those energies' mean size. r²SCAN+rVV10 makes the clean slab a stronger magnet than rev-vdW-DF2 does (1.80 μB an atom against 1.67), and can stand apart on it: counted from CH₄ and H₂, it puts a C atom 0.67 eV higher, against at most 0.13 on the pure metals without spin.", "method": "Plane-wave PAW DFT. rev-vdW-DF2 made the structures and vibrations, from starts that learned potentials proposed, and r²SCAN+rVV10, optB88-vdW and RPBE are single points on those structures. optB88-vdW is close kin to rev-vdW-DF2, so their agreement shows little, and RPBE has no dispersion, so it binds large fragments too weakly. A star marks what is adsorbed. Each fragment is alone in its cell on a clean face, where a film that grows is crowded and rough. Energies are electronic, with no zero-point energy unless they say so. The slab is Co64, with its lowest 32 atoms held, in a cell of 0.85 nm² by 25 Å, with a dipole correction. Its k-mesh is 2×2 shifted for structures and 3×3 shifted for energies, which are extrapolated from a Gaussian smearing of 0.2 eV. Each energy had a search for lower electronic states. rev-vdW-DF2's also tested for a magnet, and the other methods have spin only where it found one. Free molecules and solids were relaxed in rev-vdW-DF2 too, in cells and meshes of their own, and each method has one cutoff for them and the slab. Atoms count as bonded within 1.22 times the sum of their covalent radii plus 0.1 Å, and hollows of different stacking aren't told apart. Wavenumbers are with the slab held still, so by the reduced mass the stretch of a bond to one of its atoms is too low, by up to about half where that atom is much the lighter.", "search": "The learned potential PET-MAD relaxed 112 starts, which were made by docking it at random sites. It then tried 64 changes to the lowest. Another learned potential relaxed 144 more starts. DFT relaxed 5 of the proposed structures.", "known_errors": ["Against 9 binding energies of H, O and small molecules on Ru, Rh and Ir, derived from measurements, the mean absolute error was 0.33 eV (29% of the mean size) in rev-vdW-DF2, 0.49 (43%) in r²SCAN+rVV10, 0.33 (29%) in optB88-vdW and 0.29 (25%) in RPBE. In rev-vdW-DF2, all of them were too strong. RPBE's error is mostly that of NH₃ and two alkanes, which it binds too weakly or not at all. In rev-vdW-DF2, 7 differences between them of over 0.2 eV (0.61 on average) were 25% off, and 100% had the right sign. So rev-vdW-DF2 missed our pass mark (0.2 eV and 25%, with differences under 50% off and 85% right in sign). Trends between faces are barely tested. No measured case had a halogen, a precursor or a large ligand, or was on Mo or a compound.", "A random 75 early fragments were searched again, about three times as hard and from another seed. In rev-vdW-DF2 that found a state over 0.1 eV lower (3% of a mean formation energy) in 6 of them, by at most 0.8 eV. The larger ones among them had had about 50 to 65 starts on PET-MAD, where later ones have 112."], "first_starts_that_became_something_else_on_PET-MAD": {"COOH* + H*": 22}, "adsorption_energy_eV": {"reaction": "HCOOH(g) → HCOOH*", "rev-vdW-DF2": -0.65, "r²SCAN+rVV10": -0.79, "optB88-vdW": -0.69, "RPBE": -0.04, "range": "0.75 eV, 138% of their mean size (0.14 eV without RPBE)", "signs": "agree"}, "formation_energy_eV": {"reaction": "2 H2O(g) + CH4(g) → HCOOH* + 3 H2(g)", "rev-vdW-DF2": 1.32, "r²SCAN+rVV10": 1.46, "optB88-vdW": 1.22, "RPBE": 2.09, "range": "0.87 eV, 57% of their mean size (0.24 eV without RPBE)", "signs": "agree"}, "desorption": {"about": "Whole, by detailed balance with an ideal gas, assuming that every collision sticks with no barrier, on 15 sites a nm². It may react sooner. The adsorbate's atoms vibrate harmonically on a rigid slab, with imaginary modes and those under 50 cm⁻¹ raised to that, which understates the entropy of what is loosely bound.", "°C": [200, 300, 400], "rev-vdW-DF2_zero_point_change_on_adsorbing_eV": 0.01, "free_energy_of_adsorption_at_10_Pa_eV": {"rev-vdW-DF2": [0.54, 0.78, 1.02], "r²SCAN+rVV10": [0.4, 0.64, 0.88], "optB88-vdW": [0.5, 0.74, 0.98]}, "log10_rate_constant_per_s": {"rev-vdW-DF2": [9.8, 10.9, 11.6], "r²SCAN+rVV10": [8.3, 9.6, 10.6], "optB88-vdW": [9.4, 10.6, 11.4], "range": [1.5, 1.3, 1.0]}, "unbound_at_this_structure_or_too_weakly_bound_for_a_rate_in": ["RPBE"]}, "in_rev-vdW-DF2": {"bonded": "O to 1 Co", "bonds_to_the_slab_Å": {"O1–Co(s)": [2.05]}, "own_bonds_Å": {"O1–C2": 1.24, "C2–H3": 1.1, "C2–O4": 1.31, "O4–H5": 1.02}, "bader_charge_e": -0.08, "bader_charges_e": {"O1": -1.16, "C2": 1.57, "H3": 0.1, "O4": -1.1, "H5": 0.52}, "work_function_eV": {"clean": 5.21, "with_it": 4.47}, "d_band_centre_of_the_bonded_atoms_when_clean_eV": -1.39, "moment_of_the_cell_μB": {"clean": 106.89, "with_it": 106.67}, "largest_move_of_a_slab_atom_Å": 0.15, "wavenumbers_cm-1": "54 62 83 137 228 258 647 726 972 1143 1286 1356 1607 2822 3001", "poses_and_their_eV_above_it_on_the_structures_mesh": [["O to 1 Co", 0.0], ["O to 1 Co", 0.23], ["O to 2 Co; C to 1 Co; O to 1 Co", 0.25], ["O to 3 Co; C to 1 Co", 0.3], ["O to 1 Co (×2); C to 2 Co; H to 1 Co", 0.32]], "structure_Å": "O1 0.00 0.00 2.18; C2 -0.70 -0.41 3.11; H3 -0.39 -0.24 4.15; O4 -1.83 -1.06 3.02; H5 -2.08 -1.19 2.04; Co(s) -0.21 -0.11 0.14"}, "run_times": ["a search for a fragment's poses with the learned potential PET-MAD (69 atoms): 400 s on 16 vCPUs (AMD EPYC).", "relaxations with a learned potential, and not DFT (69 atoms): 20 s on one shared H100.", "rev-vdW-DF2 relaxation of a slab, 6 runs (64 to 69 atoms): 82 to 946 s each on 16 vCPUs (AMD EPYC, Intel Xeon).", "rev-vdW-DF2 single point on a slab, with a search for lower electronic states, 3 runs (64 to 69 atoms): 125 to 431 s each on 16 vCPUs (AMD EPYC, Intel Xeon).", "r²SCAN+rVV10 single point on a slab, with a search for lower electronic states, 2 runs (64 to 69 atoms): 301 to 717 s each on 16 vCPUs (AMD EPYC, Intel Xeon).", "optB88-vdW single point on a slab, with a search for lower electronic states, 2 runs (64 to 69 atoms): 136 to 417 s each on 16 vCPUs (AMD EPYC, Intel Xeon).", "RPBE single point on a slab, with a search for lower electronic states, 2 runs (64 to 69 atoms): 103 to 191 s each on 16 vCPUs (AMD EPYC, Intel Xeon).", "rev-vdW-DF2 force constants of an adsorbate by finite differences in the DFT code (69 atoms): 1,342 s on 16 vCPUs (Intel Xeon)."]}